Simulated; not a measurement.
{"formula": "ZrVCo", "space_group": "Imma", "property": "relaxed structure and formation energy", "method": {"name": "r²SCAN", "program": "dft", "known_error": "On magnetic metals in our tests, it missed measured formation enthalpies by 0.08 eV per atom and volumes by 2% on average. Its competing phases and elements may have used any of our builds. Put on one zero, their energies agreed within 0.13 meV per atom in nine of ten, but about one magnetic run in fifty ended in another state."}, "notes": ["A learned potential took the relaxation's first steps, and DFT finished it. No distortion of lower symmetry was looked for, except any that an order of spins or orbitals brings, so the crystal may be unstable against one.", "The hull is built from a list of measured and predicted phases of these elements, in the same method. Most of those were relaxed by a learned potential and then loosely by DFT, which in a few left the potential's cell as it was.", "In our tests the cohesive energies of 22 transition metals missed by 0.4 eV per atom on average, and a compound carries its elements' errors in proportion.", "The states at the Fermi level are averaged over about 0.1 eV.", "The formation energy is relative to ω-Zr (lower in r²SCAN than its usual form), bcc V and ferromagnetic fcc Co (lower in r²SCAN than its usual form).", "r²SCAN puts the magnetic metals Cr, Fe and Co too low in energy beside many of their compounds, so one that has been made can seem unstable, most of all where that element is among its competing phases. In our tests, the formation energies of CoSb, Co₂P, Zr₂Co, HfCo₂, FeGe, FeSi and Cr₃Si lay about 0.1 to 0.2 eV per atom above measured ones, but those of Pt's alloys with Cr or Fe (CrPt₃, FePt, FePt₃ and Fe₃Pt) lay about as far below."], "caution": "Some of these results are doubtful; see the notes after them.", "values": {"formation_energy_eV_per_atom": -0.159, "energy_above_hull_meV_per_atom": 53, "cohesive_energy_eV_per_atom": 5.19, "band_gap_eV": 0.0, "states_at_fermi_level_per_eV_per_atom": 0.85, "unenhanced_sommerfeld_coefficient_mJ_per_K2_per_mol_of_atoms": 2.01, "density_g_per_cm3": 7.45, "volume_Å3_per_atom": 14.93, "magnetic_order": "antiferromagnetic", "kind_of_order_is_decided_in_this_method": false, "net_moment_μB_per_formula_unit": 0.0, "dimensions_of_bonding": 3, "is_polar": false, "nearest_neighbours_Å": {"V–V": 2.45, "V–Co": 2.51, "Zr–Co": 2.91}, "neighbours": {"Zr": "6 Co (4 at 2.91 and 2 at 2.94 Å), 6 V (2 at 2.92 and 4 at 3.00 Å) and 4 Zr (2 at 3.01 and 2 at 3.14 Å)", "V": "2 V at 2.45 Å, 4 Co at 2.51 Å and 6 Zr (2 at 2.92 and 4 at 3.00 Å) [icosahedron]", "Co": "4 V at 2.51 Å, 2 Co at 2.60 Å and 6 Zr (4 at 2.91 and 2 at 2.94 Å) [icosahedron]"}, "lowest_mixture_of_other_formulas": [{"formula": "V3Co", "space_group": "Pm-3n", "share_of_atoms": 0.444, "formation_energy_eV_per_atom": -0.16, "structure_is_from": "the Materials Project"}, {"formula": "ZrCo", "space_group": "Pm-3m", "share_of_atoms": 0.444, "formation_energy_eV_per_atom": -0.318, "structure_is_from": "the Materials Project"}, {"formula": "Zr", "share_of_atoms": 0.111}], "energy_above_that_mixture_meV_per_atom": 53}, "structure": {"cell": {"a": 4.893, "b": 5.199, "c": 7.044}, "sites": [["Zr", "4e", 0, 0.25, 0.6256], ["V", "4c", 0.25, 0.25, 0.25], ["Co", "4a", 0, 0, 0]], "relaxed_in": "r²SCAN", "before_relaxation": {"source": "a calculated one from the Alexandria database", "space_group": "Imma", "cell": {"a": 4.918, "b": 5.202, "c": 7.116}, "sites": [["Zr", "4e", 0, 0.25, 0.625], ["V", "4c", 0.25, 0.25, 0.25], ["Co", "4a", 0, 0, 0]]}}, "notes_on_the_results": {"notes": ["Another structure of this formula, one from the Materials Project in space group Amm2, lies 9 meV per atom above the crystal.", "The magnetic order is undecided, since the lowest states are too close to rank with confidence. DFT often gives a metal weak moments that the real one lacks, so this one's may not be real."]}, "run_times": {"relaxation_and_ground_state": ["The learned potential PET-OMat, first guess at the structure, which DFT may not use (6 atoms): 13 s on 4 vCPUs (AMD EPYC).", "r²SCAN single point, 6 runs (6 atoms): from 10 s (8×8×8 k-mesh, light settings) to 46 s (10×10×10 k-mesh, spin-polarised) on 4 vCPUs (AMD EPYC), summing to 2.0 min.", "r²SCAN single point, 6 runs (spin-polarised): from 18 s (6 atoms, 10×10×10 k-mesh) to 58 s (12 atoms, 256 k-points, light settings) on 16 vCPUs (AMD EPYC), summing to 3.0 min.", "r²SCAN relaxation, 2 runs (6 atoms, spin-polarised, 5 steps): 20 s (10×10×10 k-mesh) and 28 s (432 k-points) on 16 vCPUs (AMD EPYC).", "r²SCAN single point with band energies (6 atoms, 10×10×10 k-mesh, bands at 642 k-points, spin-polarised): 26 s on 16 vCPUs (AMD EPYC).", "Together these used 78 vCPU-minutes."]}}